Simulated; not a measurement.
{"formula": "AgAuSn3", "space_group": "C2/c", "property": "electric field gradients and quadrupole couplings", "method": {"name": "r²SCAN", "program": "dft", "known_error": "These runs use's own PAW data, which differ from the ground state's."}, "notes": ["The gradients are for atoms at rest. Vzz is the tensor's principal value of largest size. A coupling is the size of eQVzz/h, for the isotope's tabulated quadrupole moment Q (Stone, IAEA, INDC(NDS)-0833, 2021). A site's number counts its element's sites in the structure's order.", "Spin–orbit coupling is left out, which can move the gradients at and beside Au and Sn. In our tests it moved some heavy elements' by next to nothing, and Bi's in Bi₂Se₃ by over half.", "The remaining notes are on the crystal's structure and ground state.", "r²SCAN puts grey tin, the reference for Sn, about 0.1 eV per atom too far below white tin, the metal (against the real difference in Mehl et al., arXiv:2010.07168). So a metal's formation energy can be about 0.1 eV too high for each Sn atom, as our fit to measured intermetallics also finds, with a wide scatter. That changes its energy above the hull only where elemental Sn is a competing phase."], "caution": "Some of these results are doubtful; see the notes after them.", "structure": {"cell": {"a": 12.268, "b": 6.647, "c": 11.925, "beta": 103.58}, "sites": [["Ag", "8f", 0.1363, 0.0543, 0.6405], ["Au", "4c", 0.25, 0.25, 0], ["Au", "4e", 0, 0.2438, 0.25], ["Sn", "8f", 0.026, 0.2829, 0.0188], ["Sn", "8f", 0.1329, 0.3956, 0.7831], ["Sn", "8f", 0.2076, 0.1164, 0.3843]], "relaxed_in": "r²SCAN", "starting_structure": "a calculated one from the Alexandria database"}, "values": {"sites": {"Ag": {"Vzz_1e21_V_per_m2": 2.76, "asymmetry": 0.61}, "Au1": {"Vzz_1e21_V_per_m2": 5.58, "asymmetry": 0.21, "Vzz_axis": "at 64° to its shortest bond (to Sn)", "isotope": "197Au", "quadrupole_coupling_size_MHz": 73.8, "highest_NQR_line_MHz": 37.2}, "Au2": {"Vzz_1e21_V_per_m2": -6.78, "asymmetry": 0.87, "Vzz_axis": "at 20° to its shortest bond (to Sn)", "isotope": "197Au", "quadrupole_coupling_size_MHz": 89.6, "highest_NQR_line_MHz": 50.2}, "Sn1": {"Vzz_1e21_V_per_m2": -7.45, "asymmetry": 0.64}, "Sn2": {"Vzz_1e21_V_per_m2": -3.79, "asymmetry": 0.55}, "Sn3": {"Vzz_1e21_V_per_m2": -7.0, "asymmetry": 0.73}}}, "ground_state": {"method": "r²SCAN", "program": "dft", "energy_above_hull_meV_per_atom": 80, "magnetic_order": "none"}, "notes_on_the_results": {"notes": ["At Au1, a coarser mesh of k-points changes the gradient by 11%.", "By Löwdin's projections in the DFT code, Au1's d orbitals hold 9.59 electrons, and dxy + dx²−y² − (dxz + dyz)/2 − dz² is −0.04, with z along the axis of Vzz; Au2's d orbitals hold 9.61 electrons, and dxy + dx²−y² − (dxz + dyz)/2 − dz² is +0.05, with z along the axis of Vzz. These counts move charge from anions to cations, so they compare only between sites with like neighbours, and to about 0.03 electron. A positive imbalance makes Vzz more positive, but uneven p orbitals, which aren't counted, often outweigh it.", "The gradient at Au1 and Au2 is less sure than the known error says. Those of linear gold(I) were 11 to 38% too small, and those of square-planar gold(III) up to 1.9 mm/s off, most of all where the measured one is near zero.", "At Ag, Sn1, Sn2 and Sn3, a coarser mesh of k-points may change the gradient by up to a quarter, or by 0.04 × 10²¹ V/m² where it is small.", "Where the asymmetry is near 1, Vzz's sign and axis say little."]}, "run_times": {"this_property": ["r²SCAN single point with electric field gradients (20 atoms, 420 k-points): 69 s on 16 vCPUs (Intel Xeon).", "r²SCAN single point with electric field gradients on a coarser k-mesh as a check (20 atoms, 192 k-points): 3.1 min on 4 vCPUs (Intel Xeon).", "r²SCAN single point (20 atoms, 192 k-points): 66 s on 16 vCPUs (Intel Xeon).", "Together these used 48 vCPU-minutes."]}}